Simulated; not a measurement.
{"formula": "Co2Mn3O8", "space_group": "Pmn2_1", "property": "phonon spectrum", "method": {"name": "harmonic phonons by finite displacements in r²SCAN+U", "program": "The DFT code for the forces and phonopy 4.13 for the interpolation, with our own scripts for the force constants and sums", "known_error": "In our tests of r²SCAN on magnetic insulators, mostly with a U, the highest optical frequency at Γ, without any longitudinal shift, was typically 1% from the measured one and at worst 35% (17 crystals), and the entropy, which lacks the spins' part, up to 22% too low (4)."}, "notes": ["The force constants are from frozen waves at 8 distinct wavevectors, on a superlattice that is at least 9 Å across.", "The LO–TO splitting is from Born charges and ε∞ found by perturbation theory with PBEsol+U, on the crystal as relaxed in PBEsol+U, with a U of 3.32 eV on Co and 3.9 eV on Mn, so the longitudinal modes and the highest frequency are less sure than the rest.", "On a superlattice under 10 Å across the displacements may be off by 5% or more, since it has few of the long waves on which they rest.", "The sums over the modes are given whether or not the crystal survives to each temperature, and leave out anharmonicity, thermal expansion and the spins' part.", "The forces are those of its calculated ferrimagnetic order at 0 K.", "An instability between the calculated wavevectors could be missed, as could a weak one to a uniform strain.", "The Debye temperature is that of a Debye spectrum with the same mean frequency, and can lie far from the usual one, which rests on the sound waves.", "The dispersion's lines are in the reciprocal axes of the conventional cell, and run from Γ up to the wave that doubles the primitive cell. A point with * is interpolated, which is least sure for the lowest branches, and can make a real mode imaginary. At ζ = 0 the longitudinal modes have their shift for that direction. On a superlattice under 10 Å across, a low mode with * can be off by half or more, as one was in our test of HfVGe.", "Wavevectors q are in the reciprocal axes of the conventional cell.", "The remaining notes are on the crystal's structure and ground state.", "In our tests on oxides, the gap in r²SCAN with a U missed measured ones by 0.5 eV on average, and was about as often too wide as too narrow.", "r²SCAN+U can choose the wrong magnetic order, or give one to a crystal that really has none."], "values": {"has_imaginary_modes": false, "highest_frequency_cm-1": 722, "optical_frequencies_at_gamma_cm-1": [70, 82, 159, 164, 173, 173, 176, 189, 192, 199, 205, 213, 215, 218, 220, 220, 241, 247, 250, 296, 297, 297, 300, 303, 315, 326, 330, 349, 360, 382, 392, 394, 399, 427, 440, 440, 442, 445, 450, 453, 458, 460, 468, 470, 475, 480, 486, 498, 500, 517, 524, 526, 526, 529, 534, 563, 576, 585, 587, 592, 595, 604, 611, 611, 619, 628, 630, 636, 649, 665, 670, 674, 700, 701, 721], "frequencies_at_zone_boundary_cm-1": {"q = (0, 0, 1/2)": [44, 44, 53, 53, 110, 110, 173, 173, 177, 177, 195, 195, 197, 197, 207, 207, 221, 221, 234, 234, 264, 264, 296, 296, 300, 300, 308, 308, 330, 330, 354, 354, 386, 386, 397, 397, 434, 434, 442, 442, 447, 447, 456, 456, 466, 466, 472, 472, 483, 483, 499, 499, 520, 520, 526, 526, 532, 532, 574, 574, 586, 586, 594, 594, 607, 607, 624, 624, 625, 625, 645, 645, 672, 672, 698, 698, 719, 719], "q = (1/2, 0, 1/2)": [103, 103, 128, 128, 134, 134, 142, 142, 172, 172, 184, 184, 196, 196, 213, 213, 235, 235, 249, 249, 265, 265, 274, 274, 277, 277, 322, 322, 337, 337, 356, 356, 383, 383, 393, 393, 417, 417, 424, 424, 450, 450, 454, 454, 461, 461, 483, 483, 492, 492, 514, 514, 519, 519, 536, 536, 568, 568, 585, 585, 596, 596, 606, 606, 608, 608, 623, 623, 641, 641, 658, 658, 670, 670, 689, 689, 699, 699], "q = (1/2, 0, 0)": [103, 103, 126, 126, 136, 136, 149, 149, 172, 172, 179, 179, 196, 196, 205, 205, 242, 242, 249, 249, 265, 265, 271, 271, 279, 279, 321, 321, 337, 337, 356, 356, 383, 383, 393, 393, 416, 416, 424, 424, 450, 450, 456, 456, 462, 462, 480, 480, 494, 494, 514, 514, 519, 519, 536, 536, 568, 568, 585, 585, 594, 594, 607, 607, 613, 613, 619, 619, 640, 640, 662, 662, 667, 667, 688, 688, 703, 703], "q = (0, 1/2, 0)": [106, 129, 135, 136, 138, 150, 158, 167, 167, 173, 182, 183, 186, 194, 201, 209, 215, 217, 227, 234, 235, 241, 274, 279, 288, 299, 302, 303, 323, 336, 359, 362, 365, 370, 386, 391, 414, 426, 430, 430, 446, 451, 453, 456, 459, 469, 480, 483, 485, 486, 514, 519, 519, 521, 533, 536, 550, 556, 573, 575, 578, 586, 612, 614, 616, 618, 620, 632, 637, 645, 651, 655, 674, 675, 684, 698, 703, 714], "q = (0, 1/2, 1/2)": [114, 114, 137, 137, 144, 144, 157, 157, 170, 170, 186, 186, 200, 200, 201, 201, 214, 214, 231, 231, 239, 239, 282, 282, 286, 286, 303, 303, 331, 331, 361, 361, 365, 365, 390, 390, 420, 420, 430, 430, 451, 451, 452, 452, 465, 465, 481, 481, 485, 485, 517, 517, 520, 520, 534, 534, 555, 555, 574, 574, 583, 583, 612, 612, 617, 617, 624, 624, 638, 638, 657, 657, 675, 675, 694, 694, 704, 704], "q = (1/2, 1/2, 0)": [135, 135, 140, 140, 147, 147, 165, 165, 177, 177, 185, 185, 194, 194, 205, 205, 229, 229, 235, 235, 252, 252, 269, 269, 304, 304, 328, 328, 330, 330, 350, 350, 364, 364, 389, 389, 407, 407, 410, 410, 452, 452, 458, 458, 470, 470, 478, 478, 496, 496, 516, 516, 520, 520, 533, 533, 544, 544, 577, 577, 598, 598, 611, 611, 620, 620, 625, 625, 638, 638, 660, 660, 677, 677, 687, 687, 697, 697], "q = (1/2, 1/2, 1/2)": [136, 136, 142, 142, 149, 149, 164, 164, 178, 178, 180, 180, 188, 188, 212, 212, 228, 228, 235, 235, 257, 257, 261, 261, 306, 306, 328, 328, 330, 330, 350, 350, 364, 364, 389, 389, 407, 407, 410, 410, 451, 451, 459, 459, 471, 471, 477, 477, 496, 496, 515, 515, 519, 519, 533, 533, 543, 543, 582, 582, 596, 596, 605, 605, 617, 617, 631, 631, 638, 638, 667, 667, 678, 678, 685, 685, 692, 692]}, "dispersion_cm-1": {"(ζ, 0, 0)": {"ζ = 0": [0, 0, 0, 70, 82, 159, 164, 173, 173, 176, 191, 192, 199, 205, 213, 215, 218, 220, 220, 241, 247, 250, 297, 297, 297, 300, 303, 317, 326, 330, 349, 360, 382, 392, 394, 399, 427, 440, 440, 442, 445, 450, 453, 458, 468, 470, 472, 475, 486, 498, 500, 505, 517, 524, 525, 529, 529, 563, 576, 578, 585, 592, 595, 602, 611, 611, 612, 619, 630, 636, 649, 665, 670, 672, 674, 700, 701, 721], "ζ = 1/4*": [46, 67, 96, 116, 132, 137, 160, 164, 170, 171, 180, 187, 188, 200, 205, 223, 226, 227, 237, 238, 247, 253, 280, 285, 306, 306, 317, 317, 323, 327, 351, 364, 383, 384, 401, 404, 420, 426, 426, 434, 443, 444, 457, 461, 465, 466, 477, 478, 492, 498, 510, 511, 515, 520, 532, 533, 548, 566, 576, 584, 589, 592, 593, 601, 612, 618, 620, 624, 634, 644, 650, 657, 668, 672, 686, 698, 699, 708], "ζ = 1/2": [103, 103, 126, 126, 136, 136, 149, 149, 172, 172, 179, 179, 196, 196, 205, 205, 242, 242, 249, 249, 265, 265, 271, 271, 279, 279, 321, 321, 337, 337, 356, 356, 383, 383, 393, 393, 416, 416, 424, 424, 450, 450, 456, 456, 462, 462, 480, 480, 494, 494, 514, 514, 519, 519, 536, 536, 568, 568, 585, 585, 594, 594, 607, 607, 613, 613, 619, 619, 640, 640, 662, 662, 667, 667, 688, 688, 703, 703]}, "(0, ζ, 0)": {"ζ = 0": [0, 0, 0, 70, 82, 159, 164, 173, 173, 176, 189, 192, 199, 205, 213, 215, 218, 220, 220, 241, 249, 250, 296, 297, 297, 302, 303, 315, 326, 330, 349, 360, 382, 392, 399, 408, 427, 440, 440, 442, 445, 450, 453, 458, 460, 468, 470, 480, 486, 489, 500, 503, 524, 525, 526, 529, 534, 563, 566, 585, 587, 592, 592, 604, 607, 611, 611, 619, 628, 632, 649, 662, 665, 674, 681, 700, 701, 721], "ζ = 1/4*": [53, 76, 111, 127, 130, 142, 157, 166, 172, 180, 186, 189, 190, 198, 208, 211, 221, 227, 229, 230, 246, 250, 253, 257, 288, 303, 308, 317, 345, 349, 352, 356, 385, 388, 391, 392, 416, 426, 432, 437, 447, 450, 456, 459, 463, 463, 479, 483, 484, 485, 512, 512, 519, 523, 533, 533, 541, 557, 569, 577, 581, 588, 603, 605, 612, 616, 618, 627, 631, 639, 654, 661, 670, 674, 684, 699, 707, 708], "ζ = 1/2": [106, 129, 135, 136, 138, 150, 158, 167, 167, 173, 182, 183, 186, 194, 201, 209, 215, 217, 227, 234, 235, 241, 274, 279, 288, 299, 302, 303, 323, 336, 359, 362, 365, 370, 386, 391, 414, 426, 430, 430, 446, 451, 453, 456, 459, 469, 480, 483, 485, 486, 514, 519, 519, 521, 533, 536, 550, 556, 573, 575, 578, 586, 612, 614, 616, 618, 620, 632, 637, 645, 651, 655, 674, 675, 684, 698, 703, 714]}, "(0, 0, ζ)": {"ζ = 0": [0, 0, 0, 70, 82, 159, 164, 173, 173, 176, 189, 193, 199, 205, 215, 218, 220, 220, 227, 241, 247, 260, 296, 297, 300, 302, 303, 315, 326, 330, 349, 361, 382, 392, 394, 400, 427, 440, 440, 442, 445, 450, 453, 460, 461, 468, 470, 475, 480, 486, 498, 501, 517, 524, 525, 526, 529, 534, 572, 576, 585, 587, 593, 595, 604, 611, 616, 619, 628, 630, 636, 651, 670, 673, 692, 701, 705, 721], "ζ = 1/4*": [22, 27, 56, 64, 73, 148, 164, 175, 176, 177, 190, 193, 197, 204, 208, 216, 219, 221, 230, 237, 258, 263, 296, 297, 300, 301, 304, 313, 328, 330, 350, 359, 383, 390, 395, 399, 429, 438, 441, 442, 445, 449, 454, 459, 463, 467, 470, 474, 481, 485, 498, 500, 518, 523, 525, 526, 530, 533, 573, 575, 585, 587, 593, 594, 605, 609, 619, 621, 627, 628, 639, 650, 671, 672, 695, 700, 710, 722], "ζ = 1/2": [44, 44, 53, 53, 110, 110, 173, 173, 177, 177, 195, 195, 197, 197, 207, 207, 221, 221, 234, 234, 264, 264, 296, 296, 300, 300, 308, 308, 330, 330, 354, 354, 386, 386, 397, 397, 434, 434, 442, 442, 447, 447, 456, 456, 466, 466, 472, 472, 483, 483, 499, 499, 520, 520, 526, 526, 532, 532, 574, 574, 586, 586, 594, 594, 607, 607, 624, 624, 625, 625, 645, 645, 672, 672, 698, 698, 719, 719]}}, "density_of_states": {"bin_width_cm-1": 40, "percent_of_modes": [0, 1, 2, 5, 10, 7, 5, 4, 6, 5, 5, 10, 7, 6, 6, 8, 6, 5, 0]}, "mean_frequency_cm-1": 411, "mean_frequency_by_element_cm-1": {"Co": 212, "Mn": 345, "O": 485}, "debye_temperature_of_the_mean_frequency_K": 788, "widest_gap_cm-1": 0, "zero_point_energy_meV_per_atom": 76.3, "vibrational_free_energy_meV_per_atom": {"50 K": 76, "100 K": 76, "200 K": 70, "298 K": 57, "600 K": -14, "1000 K": -164}, "vibrational_entropy_J_per_K_mol_atoms": {"50 K": 0.5, "100 K": 2.7, "200 K": 8.9, "298 K": 15.2, "600 K": 29.6, "1000 K": 41.6}, "isochoric_heat_capacity_J_per_K_mol_atoms": {"50 K": 1.4, "100 K": 5.4, "200 K": 13.1, "298 K": 17.8, "600 K": 22.7, "1000 K": 24.1}, "isochoric_specific_heat_at_298_K_J_per_g_K": 0.565, "mean_on_site_force_constant_N_per_m": {"Co": 187, "Mn": 470, "O": 244}, "rms_displacement_along_one_axis_at_298_K_Å": {"Co": 0.068, "Mn": 0.057, "O": 0.071}, "rms_displacement_along_one_axis_at_0_K_Å": {"Co": 0.04, "Mn": 0.035, "O": 0.051}, "rms_displacement_by_axis_at_298_K_Å": {"Co": {"a": 0.066, "b": 0.07, "c": 0.069}, "Mn": {"a": 0.052, "b": 0.053, "c": 0.065}, "O": {"a": 0.068, "b": 0.069, "c": 0.076}}}, "structure": {"cell": {"a": 5.745, "b": 4.915, "c": 9.324}, "sites": [["Co", "2a", 0, 0.1712, 0], ["Co", "2a", 0, 0.173, 0.3958], ["Mn", "2a", 0, 0.8235, 0.6826], ["Mn", "4b", 0.2405, 0.6667, 0.1846], ["O", "2a", 0, 0.1582, 0.7901], ["O", "2a", 0, 0.493, 0.5771], ["O", "2a", 0, 0.5411, 0.0706], ["O", "2a", 0, 0.8099, 0.2929], ["O", "4b", 0.2216, 0.016, 0.5657], ["O", "4b", 0.237, 0.655, 0.7881]], "relaxed_in": "r²SCAN+U (U = 2.3 eV on Co and 1.7 eV on Mn)", "starting_structure": "a measured one from the Crystallography Open Database"}, "ground_state": {"method": "r²SCAN+U", "program": "dft", "energy_above_hull_meV_per_atom": 0, "magnetic_order": "ferrimagnetic"}, "notes_on_the_results": {"notes": ["The optical frequencies at Γ are without the shift of the longitudinal modes, which takes none above the highest.", "The zone's boundary is listed only where a wave doubles the cell. The softest mode there has 42% of its kinetic energy on Mn, 31% on O and 27% on Co, and moves the atoms mostly along b.", "The spectrum has no gap wider than 6 cm⁻¹."]}, "run_times": {"this_property": ["r²SCAN+U single point, 202 runs (spin-polarised): from 43 s (26 atoms, 128 k-points) to 5.5 min (52 atoms, 64 k-points) on 16 vCPUs, summing to 8.6 h.", "PBEsol+U single point, 3 runs (26 atoms, spin-polarised): from 24 s (36 k-points) to 68 s (144 k-points) on 4 vCPUs (Intel Xeon 6975P-C), summing to 1.9 min.", "PBEsol+U search for the lowest filling of the orbitals (26 atoms, 12 k-points, spin-polarised, light settings): 2.4 min on 4 vCPUs (Intel Xeon 6975P-C).", "PBEsol+U relaxation (26 atoms, 36 k-points, spin-polarised, 6 steps): 47 s on 4 vCPUs (AMD EPYC 9R45).", "PBEsol+U single point with band energies, 6 runs (26 atoms, 144 k-points, spin-polarised): from 58 s (bands at 10 k-points) to 3.4 min (bands at 73 k-points) on 4 vCPUs, summing to 10 min.", "PBEsol+U DFPT permittivity and Born charges with their ground state (26 atoms, 90 k-points, 360-point k-mesh for the field's response in a reduced basis, spin-polarised): 11 min on 16 vCPUs (AMD EPYC).", "phonopy, phonon spectrum and thermal properties from given force constants (26 atoms): 7 s on 4 vCPUs (AMD EPYC).", "phonopy, phonon density of states from given force constants (26 atoms): 3 s on 4 vCPUs (AMD EPYC).", "phonopy, phonon dispersion from given force constants (26 atoms): 2 s on 4 vCPUs (AMD EPYC).", "Together these used 142 vCPU-hours."]}}